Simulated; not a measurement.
{"material": "amorphous SiO₂/largely crystalline HfO₂ with an oxide layer of 75% Dy and 25% Ta", "family": "dipole layers between amorphous silica and largely crystalline hafnia", "design": {"dopant": "Dy", "codopant": "Ta", "share": 25}, "added_cations_1e14_per_cm2": {"Dy": 5.44, "Ta": 1.81}, "method": "Learned potentials made this structure. NEP89 quenched the two films, and PET-MAD relaxed them, and then, with every mass set to 25 u, melted the middle of the stack at 5000 K, held it at 3200 K for 4.5 ps, cooled it to 1400 K in 9 ps and then to 100 K, and relaxed it. r²SCAN in our DFT code at 500 eV (PAW, Γ point, dipole correction) then relaxed it for up to 12 steps, towards 0.12 eV/Å. Atoms tagged 0 stayed where the potentials put them, and those tagged 2 moved as one body. The undoped stacks' and crystalline oxides' values were calculated beforehand in our DFT code, with the same PAW files. A threshold shift is the vacuum step of a blank, which is the same stack with a layer of HfO₂, less this stack's. The learned potential is poor for open 4f shells, so it melted Y in place of Dy, and only the DFT relaxation tells the two apart. There Dy is trivalent, with its 4f electrons held in the core, so their levels are left out of the gap.", "check_against_measurements": "This method missed its check: for six elements, differences between mean shifts were 0.32 V off, where 0.25 was allowed and predicting no change gives 0.44. That supports a large change's direction, and not its size. The other quantities are unchecked. Measured with Dy alone, in other stacks: about −0.25 V from a 1 nm cap, of which an unknown share reached the interface (Van Elshocht et al., Journal of Vacuum Science and Technology B 27, 209, 2009).", "limits": "There is no silicon channel, gate metal or fixed charge, and the layer was put at the interface by hand. The potentials have no explicit long-range electrostatics. PET-MAD's energies favour large dipoles more than r²SCAN's do, so it probably exaggerates differences between layers. The slab's free faces can set its gap. The melt's height is fixed by an assumed volume for each oxide, which the added thickness mostly repeats.", "note": "This is one small glass. Its step scatters from glass to glass by 0.6 to 1.2 V, depending on the layer, so only the mean of many is a prediction. A state's shares are as our DFT code divides it among the atoms, and another division would give other shares.", "caution": "Some of these results are doubtful; see the notes after them.", "zero_of_the_shifts": "The blank only adds HfO₂ to HfO₂, which should shift nothing, yet its vacuum step lies 0.26 ± 0.05 V from that of the stack with no layer, for an unknown cause. So the zero of these shifts is unsure by about that much, and those from the blank were mostly more negative than the measured ones.", "threshold_shift_of_all_cells_V": {"mean": -0.302, "standard_error": 0.072, "cells": 127, "mean_from_the_stack_with_no_layer": -0.039}, "r2SCAN": {"vacuum_step_hafnia_less_silica_eV": -1.532, "slab_gap_eV": 4.037, "highest_filled_state_shares": {"O": 0.94, "Si": 0.01, "Hf": 0.04, "Dy": 0.01, "Ta": 0.0}, "lowest_empty_state_shares": {"O": 0.39, "Si": 0.0, "Hf": 0.6, "Dy": 0.0, "Ta": 0.0}, "threshold_shift_V": -0.086, "largest_force_left_eV_per_angstrom": 0.325, "dopants": {"Dy": {"effective_coordination_number": 5.57, "oxygen_bond_angstrom": 2.281, "share_of_its_oxygens_on_Si": 0.44, "share_of_its_oxygens_on_Hf": 0.56}, "Ta": {"effective_coordination_number": 4.94, "oxygen_bond_angstrom": 1.926, "share_of_its_oxygens_on_Si": 0.45, "share_of_its_oxygens_on_Hf": 0.27}}, "Si_O_Si_bridges": 40, "oxygens_on_one_Si": 16, "O_O_bonds": 0}, "structure_from_the_learned_potentials": {"cell_angstrom": [10.5, 10.5, 30.0], "elements": "O O O O O O Si Si O Si Si O Si Si O O O Si O O O O O Si O Si O O O O O O Si O O Si Si Si O Si O O O O Si O O O Si O O Si Si Si O Si O O O Si O Si O O O Si O O O Si O O O Hf O Hf O O Hf O O O O O Hf Hf O O O O O O Hf O Hf O O O O Hf O O O O O O Hf Hf Hf Hf O O Hf O O O Hf Hf O O O Hf O O O Hf Hf Hf O Hf O O O Hf Hf O O Hf O O O O O Hf Dy Ta O Dy Dy O O Dy O O O O O Dy O O O O Dy O Ta O", "tags": "0100101101011100000011111000011001011101100101010000111000100011111111112112211222121222121121121111222111121211222221222121222221211211121121111111111111111111111111", "positions_angstrom": [[6.141, 8.973, 7.698], [0.768, 3.876, 13.26], [9.391, 1.949, 9.457], [10.166, 5.298, 6.651], [0.822, 7.738, 10.258], [6.963, 2.756, 8.81], [8.34, 3.196, 9.59], [1.215, 9.422, 16.397], [1.742, 6.793, 5.879], [4.639, 8.581, 10.739], [8.683, 5.002, 7.258], [0.254, 8.31, 12.699], [7.98, 2.066, 12.293], [7.223, 3.928, 15.906], [5.403, 3.307, 6.852], [3.148, 7.397, 8.056], [1.824, 9.548, 8.381], [3.17, 6.574, 6.652], [3.683, 3.306, 8.83], [4.172, 9.455, 9.447], [3.772, 9.395, 11.836], [8.628, 0.722, 11.529], [8.735, 7.55, 11.234], [3.411, 3.245, 10.463], [4.287, 6.993, 10.579], [0.199, 6.823, 6.402], [8.494, 9.266, 6.974], [4.538, 7.1, 5.923], [6.724, 8.22, 5.402], [3.416, 1.706, 11.125], [2.53, 5.732, 12.92], [7.877, 6.436, 7.036], [0.592, 8.653, 8.968], [2.007, 3.956, 10.901], [10.077, 9.801, 9.451], [9.012, 0.441, 9.957], [10.341, 7.345, 11.491], [7.203, 7.427, 11.758], [7.638, 0.006, 9.212], [7.548, 8.15, 14.887], [7.176, 7.545, 13.401], [3.407, 5.007, 6.903], [8.854, 4.558, 8.831], [0.134, 5.773, 11.709], [5.357, 8.448, 6.341], [9.099, 8.155, 15.287], [4.016, 9.436, 6.683], [6.507, 1.795, 12.877], [8.147, 7.855, 6.192], [7.968, 3.675, 6.572], [6.979, 1.038, 6.864], [7.304, 10.127, 7.685], [3.166, 0.398, 12.143], [5.204, 5.643, 10.374], [6.223, 8.6, 11.158], [4.506, 4.257, 7.819], [0.11, 7.644, 7.804], [5.345, 5.358, 8.732], [6.981, 7.162, 16.115], [3.329, 9.028, 8.131], [9.567, 7.525, 5.424], [6.842, 2.643, 7.2], [8.026, 3.287, 11.178], [9.895, 0.039, 13.946], [6.068, 3.955, 14.805], [0.626, 9.688, 13.449], [4.594, 4.262, 11.03], [1.601, 0.123, 12.494], [6.59, 6.024, 11.158], [1.441, 4.888, 12.129], [0.918, 8.126, 17.379], [3.968, 0.66, 13.52], [10.433, 3.583, 24.596], [5.022, 2.394, 14.192], [0.122, 7.801, 20.245], [10.432, 10.274, 23.071], [5.182, 9.155, 22.783], [6.91, 5.306, 20.64], [5.172, 6.695, 20.445], [5.181, 6.433, 22.584], [5.182, 3.904, 22.774], [6.93, 3.584, 24.593], [1.519, 2.649, 18.766], [8.682, 9.159, 22.778], [5.125, 1.458, 20.455], [6.932, 5.022, 23.064], [10.434, 6.39, 24.536], [10.43, 1.14, 24.547], [5.195, 2.965, 18.946], [1.681, 9.154, 22.779], [10.388, 5.294, 20.968], [3.501, 5.296, 20.924], [1.681, 7.681, 24.168], [3.341, 2.551, 20.533], [3.345, 4.009, 19.016], [8.683, 3.909, 22.782], [7.058, 7.824, 20.803], [4.749, 1.361, 15.86], [8.577, 0.145, 18.906], [7.014, 9.314, 19.396], [5.19, 1.183, 22.587], [8.682, 6.436, 22.581], [3.429, 8.83, 24.598], [6.983, 0.032, 20.992], [3.349, 7.754, 20.194], [10.428, 10.32, 16.902], [6.953, 3.923, 19.144], [1.682, 2.435, 24.172], [8.79, 6.724, 20.35], [5.181, 7.683, 24.17], [3.184, 3.109, 14.46], [3.096, 3.911, 17.061], [10.434, 5.02, 23.064], [3.432, 6.387, 24.54], [1.686, 6.431, 22.582], [10.43, 8.831, 24.595], [3.432, 10.268, 23.07], [10.297, 9.459, 18.958], [6.931, 6.39, 24.539], [6.932, 8.832, 24.596], [8.683, 1.188, 22.587], [1.701, 1.302, 20.459], [1.684, 3.902, 22.778], [8.73, 2.943, 18.983], [3.433, 3.581, 24.595], [3.433, 5.02, 23.065], [8.681, 7.686, 24.166], [5.183, 2.436, 24.169], [3.434, 1.139, 24.539], [8.682, 1.464, 20.506], [1.678, 1.181, 22.59], [6.922, 2.526, 20.707], [9.087, 5.481, 18.738], [6.932, 10.274, 23.072], [10.491, 3.95, 19.374], [10.305, 10.499, 20.857], [4.79, 5.604, 18.704], [8.682, 2.436, 24.173], [7.765, 2.448, 16.228], [10.467, 2.546, 20.816], [6.936, 1.141, 24.547], [8.626, 8.093, 18.699], [0.487, 5.217, 15.631], [1.75, 6.591, 20.524], [3.608, 9.363, 18.7], [10.059, 3.709, 14.676], [1.631, 10.314, 19.095], [8.772, 0.614, 15.592], [2.635, 5.118, 14.98], [6.859, 9.617, 15.128], [2.632, 10.25, 16.689], [9.546, 6.58, 16.702], [8.872, 2.586, 13.588], [5.403, 0.089, 18.94], [3.491, 0.075, 20.916], [8.546, 4.805, 15.409], [5.638, 7.9, 18.807], [2.483, 2.05, 16.323], [6.714, 4.763, 17.243], [0.268, 2.378, 15.705], [4.404, 6.018, 15.733], [4.402, 8.308, 16.778], [4.557, 9.848, 15.238], [1.615, 5.29, 19.026], [5.386, 6.668, 17.07], [1.459, 9.156, 14.798]]}, "structure_after_r2SCAN": {"cell_angstrom": [10.5, 10.5, 30.0], "elements": "O O O O O O Si Si O Si Si O Si Si O O O Si O O O O O Si O Si O O O O O O Si O O Si Si Si O Si O O O O Si O O O Si O O Si Si Si O Si O O O Si O Si O O O Si O O O Si O O O Hf O Hf O O Hf O O O O O Hf Hf O O O O O O Hf O Hf O O O O Hf O O O O O O Hf Hf Hf Hf O O Hf O O O Hf Hf O O O Hf O O O Hf Hf Hf O Hf O O O Hf Hf O O Hf O O O O O Hf Dy Ta O Dy Dy O O Dy O O O O O Dy O O O O Dy O Ta O", "tags": "0100101101011100000011111000011001011101100101010000111000100011111111112112211222121222121121121111222111121211222221222121222221211211121121111111111111111111111111", "positions_angstrom": [[6.141, 8.973, 7.698], [0.706, 3.682, 12.949], [9.391, 1.949, 9.457], [10.166, 5.298, 6.651], [0.987, 7.704, 10.187], [6.963, 2.756, 8.81], [8.343, 3.194, 9.595], [1.75, 9.28, 15.911], [1.742, 6.793, 5.879], [4.813, 8.613, 10.682], [8.683, 5.002, 7.258], [0.138, 8.233, 12.526], [7.999, 1.955, 12.249], [7.476, 4.089, 15.482], [5.403, 3.307, 6.852], [3.148, 7.397, 8.056], [1.824, 9.548, 8.381], [3.17, 6.574, 6.652], [3.683, 3.306, 8.83], [4.172, 9.455, 9.447], [4.296, 9.553, 11.921], [8.682, 0.638, 11.514], [8.853, 7.446, 10.809], [3.467, 3.248, 10.436], [4.37, 7.033, 10.627], [0.199, 6.823, 6.402], [8.494, 9.266, 6.974], [4.538, 7.1, 5.923], [6.724, 8.22, 5.402], [3.542, 1.711, 11.043], [2.409, 5.731, 12.829], [7.877, 6.436, 7.036], [0.592, 8.653, 8.968], [2.053, 3.942, 10.782], [10.077, 9.801, 9.451], [9.023, 0.432, 9.936], [10.397, 7.25, 11.292], [7.385, 7.407, 11.47], [7.638, 0.006, 9.212], [7.968, 8.311, 14.515], [7.511, 7.684, 13.073], [3.407, 5.007, 6.903], [8.854, 4.558, 8.831], [0.116, 5.678, 11.526], [5.357, 8.448, 6.341], [9.504, 8.29, 14.97], [4.016, 9.436, 6.683], [6.463, 1.629, 12.632], [8.147, 7.855, 6.192], [7.968, 3.675, 6.572], [6.979, 1.038, 6.864], [7.304, 10.127, 7.685], [3.268, 0.383, 12.006], [5.241, 5.655, 10.367], [6.428, 8.562, 10.835], [4.506, 4.257, 7.819], [0.11, 7.644, 7.804], [5.345, 5.358, 8.732], [7.42, 7.259, 15.674], [3.329, 9.028, 8.131], [9.567, 7.525, 5.424], [6.842, 2.643, 7.2], [8.058, 3.236, 11.195], [10.371, 0.122, 13.736], [6.316, 3.952, 14.421], [0.848, 9.549, 13.127], [4.632, 4.273, 11.04], [1.775, -0.23, 11.956], [6.674, 5.985, 11.073], [1.423, 4.825, 11.993], [1.482, 7.982, 16.887], [3.65, 0.825, 13.506], [11.054, 3.412, 24.017], [5.09, 2.546, 13.826], [0.676, 7.589, 19.686], [11.053, 10.102, 22.492], [5.803, 8.984, 22.205], [7.479, 5.147, 19.909], [5.73, 6.51, 19.866], [5.802, 6.262, 22.005], [5.804, 3.732, 22.195], [7.551, 3.412, 24.015], [2.142, 2.435, 18.177], [9.303, 8.987, 22.199], [5.784, 1.374, 19.868], [7.553, 4.85, 22.486], [11.055, 6.218, 23.957], [11.051, 0.968, 23.969], [5.848, 2.934, 18.365], [2.302, 8.982, 22.2], [10.974, 5.107, 20.397], [4.109, 5.132, 20.368], [2.302, 7.51, 23.589], [3.977, 2.403, 19.947], [3.972, 3.868, 18.435], [9.304, 3.737, 22.203], [7.634, 7.664, 20.268], [5.088, 1.453, 15.429], [9.154, -0.07, 18.309], [7.591, 9.148, 18.861], [5.81, 1.011, 22.008], [9.303, 6.264, 22.003], [4.05, 8.658, 24.019], [7.612, -0.107, 20.427], [3.907, 7.632, 19.685], [11.026, 10.219, 16.467], [7.746, 3.674, 18.385], [2.303, 2.263, 23.594], [9.311, 6.489, 19.796], [5.802, 7.511, 23.592], [3.269, 3.286, 14.058], [3.582, 3.778, 16.523], [11.055, 4.848, 22.486], [4.053, 6.215, 23.961], [2.307, 6.259, 22.003], [11.051, 8.659, 24.016], [4.053, 10.096, 22.491], [10.9, 9.249, 18.439], [7.552, 6.218, 23.96], [7.553, 8.66, 24.018], [9.304, 1.017, 22.008], [2.346, 1.146, 19.898], [2.305, 3.73, 22.199], [9.499, 2.622, 18.393], [4.054, 3.409, 24.016], [4.054, 4.848, 22.486], [9.302, 7.514, 23.588], [5.804, 2.264, 23.59], [4.055, 0.967, 23.96], [9.338, 1.26, 19.932], [2.299, 1.01, 22.011], [7.611, 2.392, 20.046], [9.573, 5.176, 18.203], [7.553, 10.102, 22.493], [11.134, 3.754, 18.818], [10.894, 10.306, 20.3], [5.046, 5.643, 18.071], [9.303, 2.264, 23.594], [8.115, 2.787, 16.198], [11.138, 2.375, 20.284], [7.557, 0.97, 23.968], [9.176, 7.856, 18.149], [0.666, 5.047, 15.427], [2.337, 6.437, 19.95], [4.207, 9.279, 18.209], [10.208, 3.625, 14.483], [2.217, 10.125, 18.597], [9.249, 0.631, 15.424], [2.861, 5.216, 14.865], [7.333, 9.79, 14.761], [3.131, 10.154, 16.152], [9.702, 6.553, 16.272], [8.836, 2.364, 13.614], [6.039, -0.002, 18.384], [4.139, -0.058, 20.334], [8.736, 4.918, 14.806], [6.15, 7.807, 18.293], [2.702, 1.922, 15.843], [7.103, 5.028, 16.787], [0.441, 2.295, 15.528], [4.785, 6.111, 15.144], [4.947, 8.414, 16.233], [5.018, 9.944, 14.686], [2.206, 5.117, 18.474], [5.766, 6.698, 16.526], [1.838, 8.953, 14.32]]}, "notes_on_the_results": {"known_limit": "Where our DFT code holds a lanthanide's 4f shell in the core, it uses pslibrary's PAW files with an added f projector. That projector was set by agreement with VASP, so a repeat in VASP isn't wholly independent. "}, "run_times": ["melt and quench of 2 cells with the learned potential PET-MAD, 64 runs (166 atoms): 2,088 to 6,981 s each on 4 vCPUs (AMD EPYC, Intel Xeon).", "r²SCAN relaxation in our DFT code, 127 runs (166 atoms): 126 to 1,321 s each on 16 vCPUs (AMD EPYC, Intel Xeon).", "HSE06 single point in our DFT code, 4 runs (166 atoms): 553 to 970 s each on 16 vCPUs (AMD EPYC, Intel Xeon)."]}